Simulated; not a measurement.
{"formula": "PtCrSnO6", "space_group": "P4_2nm", "property": "refractive index and optical absorption", "method": {"name": "r²SCAN by independent particles, moved to HSE06's gap, without excitons, local fields, phonons or spin–orbit coupling", "program": "dft", "known_error": "We have no test on magnets, and in our tests on 54 other crystals with direct gaps over 1.2 eV, it missed the refractive index measured below the gap by 3% on average."}, "notes": ["HSE06 can hold up moments and open a false gap in a compound that is really a metal, as many with one d electron or a mixed valence are.", "The onsets share the error of HSE06's gap. In our tests on 44 magnetic insulators of 3d metals, HSE06 missed the measured gap, mostly an edge of absorption, by 0.7 eV on average, and was usually too wide.", "Coordinates of k are in the reciprocal axes of the conventional cell.", "The remaining notes are on the crystal's structure and ground state.", "r²SCAN can choose the wrong magnetic order, or give one to a crystal that really has none."], "caution": "Some of these results are doubtful; see the notes after them.", "values": {"refractive_index_at_long_wavelengths": 3.04, "electronic_permittivity": 9.21, "refractive_index_at_589_nm": 1.06, "refractive_index_at_589_nm_by_polarisation": {"across c": 0.69, "along c": 1.65}, "birefringence_at_long_wavelengths": 0.075, "birefringence_at_589_nm": 0.963, "abbe_number": null, "onset_of_direct_absorption_at_1_per_μm_eV": 1.64, "onset_above_band_gap_eV": 0.06, "onset_of_direct_absorption_at_10_per_μm_eV": 1.65, "direct_absorption_at_589_nm_per_μm": 44, "efficiency_of_an_ideal_solar_cell_0.5_μm_thick_by_direct_absorption_percent": 28.8}, "structure": {"cell": {"a": 4.569, "c": 9.321}, "sites": [["Pt", "2a", 0, 0, 0], ["Cr", "2a", 0, 0, 0.3354], ["Sn", "2a", 0, 0, 0.6662], ["O", "4c", 0.185, 0.185, 0.1726], ["O", "4c", 0.2026, 0.2026, 0.8363], ["O", "4c", 0.1931, 0.1931, 0.4937]], "relaxed_in": "r²SCAN", "starting_structure": "a calculated one from the Alexandria database"}, "ground_state": {"method": "r²SCAN", "program": "dft", "energy_above_hull_meV_per_atom": 46, "magnetic_order": "ferromagnetic"}, "notes_on_the_results": {"notes": ["Every transition is moved up by 1.43 eV, which makes the least direct gap 1.64 eV, as in HSE06. The band gap in HSE06 is 1.58 eV, and without phonons nothing is absorbed between the two.", "The transition across r²SCAN's least direct gap, at a point near k = (0.5, 0.17, 0.5), is weak: its Kane energy 2|p|²/m is 0.11 eV, as a mean over polarisations (0.10 across c and 0.13 along c). No transition at that point up to 3.0 eV higher has a mean Kane energy of 1 eV. But absorption is strong just above that gap, so the transition across the least direct gap doesn't describe the edge.", "Up to 9 eV, the mean ε₂, smoothed, has peaks of 23 at 1.8 eV, 3.9 at 2.5 eV, 1.8 at 3.2 eV and 8.8 at 7.2 eV.", "Light of 589 nm lies above the direct gap, so the index there is the real part of a complex one, which we haven't tested and which can change fast with the wavelength. The mean index doesn't rise from 656 nm to 486, where it is 3.34 and 2.19, so it has no Abbe number.", "Sunlight (AM1.5G) offers 26.2 mA/cm² above the band gap of 1.58 eV, of which a film 500 nm thick on a mirror, with no reflection at its front, absorbs 24.4 by direct transitions. With only the radiative loss of a perfect absorber with that gap, a film's efficiency would be 28.8%. That is as uncertain as the absorption near the edge.", "The shift exceeds the gap that it corrects, so the strength of the absorption near the edge is uncertain. Where that absorption is strong, the index is uncertain too, even at long wavelengths. In a magnet one shift for all transitions is crude, and those within an ion's own shell, which colour many such crystals, are missing. If p, d or f levels of Pt form a band edge, spin–orbit coupling mixes them, which can brighten a weak or forbidden transition, though not one that parity forbids.", "The remaining notes are on the crystal's structure and ground state.", "Without a U, the gap in r²SCAN of a compound with moments on an open d shell can be several times too narrow."]}, "run_times": {"this_property": ["HSE06 single point with band energies (18 atoms, 75 k-points, bands at 10 k-points, spin-polarised): 81 s on 16 vCPUs (AMD EPYC).", "r²SCAN single point with independent-particle optics, 2 runs (18 atoms, 200 k-points, spin-polarised): 2.4 min (1 k-point for the optics, 41 empty bands) and 23 min (67 empty bands) on 4 vCPUs (AMD EPYC).", "Together these used 2.0 vCPU-hours."]}}